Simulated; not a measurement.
{"formula": "Na(NH3)2Br", "space_group": "C2/c", "property": "spin–orbit splittings at the band edges", "method": {"name": "r²SCAN with spin–orbit coupling", "program": "dft", "known_error": "In our tests on 11 semiconductors with no atom heavier than tellurium, r²SCAN's split-off energies were typically 5% under the measured ones (in Carrier and Wei, arXiv:cond-mat/0403409), while its gaps are usually too narrow, and its spin splittings have had only one test against measurement (Sakano et al., arXiv:1205.3005)."}, "notes": ["The bands, and so the gap, were made self-consistent with spin–orbit coupling, with no atom moved.", "The crystal has an inversion, which with time reversal keeps every level twofold, so no band's spins are split.", "Coordinates of k are in the reciprocal axes of the conventional cell.", "The remaining notes are on the crystal's structure and ground state.", "The gap in r²SCAN+rVV10 is typically 20 to 30% too narrow, by our tests."], "values": {"r²SCAN_gap_without_the_coupling_eV": 4.53, "r²SCAN_gap_with_the_coupling_eV": 4.51, "valence_top_at": "zone-boundary point k = (1, 0, 0)", "conduction_bottom_at": "Γ", "valence_spin_splitting_meV": 0, "valence_spin_splitting_coefficient_α_eV_Å": 0, "conduction_spin_splitting_meV": 0, "conduction_spin_splitting_coefficient_α_eV_Å": 0}, "structure": {"cell": {"a": 10.961, "b": 7.399, "c": 6.039, "beta": 102.9}, "sites": [["Na", "4e", 0, 0.1888, 0.25], ["N", "8f", 0.1805, 0.3852, 0.3086], ["H", "8f", 0.1384, 0.4935, 0.762], ["H", "8f", 0.2335, 0.4022, 0.468], ["H", "8f", 0.2569, 0.1377, 0.7897], ["Br", "4e", 0, 0.8027, 0.25]], "relaxed_in": "r²SCAN+rVV10", "starting_structure": "a calculated one from the Alexandria database"}, "ground_state": {"method": "r²SCAN+rVV10", "program": "dft", "energy_above_hull_meV_per_atom": 7, "magnetic_order": "none"}, "notes_on_the_results": {"notes": ["Without the coupling, neither edge is a threefold level that lies clear of the other bands, so no split-off energy is given."]}, "run_times": {"this_property": ["r²SCAN single point (20 atoms, 48 k-points): 9 s on 4 vCPUs (Intel Xeon).", "r²SCAN single point (20 atoms, 180 k-points): 5 s on 16 vCPUs (AMD EPYC).", "r²SCAN single point with band energies (20 atoms, 48 k-points, bands at 106 k-points): 6 s on 16 vCPUs (Intel Xeon).", "r²SCAN single point with band energies, 2 runs (20 atoms, 48 k-points): 11 s (bands at 8 k-points) and 12 s (bands at 18 k-points) on 4 vCPUs (Intel Xeon).", "r²SCAN+SOC single point with band energies (20 atoms, 48 k-points, with a search for the band edges over many further k-points): 5 s on 16 vCPUs (AMD EPYC).", "Together these used 6.4 vCPU-minutes."]}}